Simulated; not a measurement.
{"material": "amorphous Al₀.₇Si₀.₃O₁.₆₅ on monolayer WS₂", "family": "amorphous insulators on monolayer channels", "design": {"channel": "WS2", "host": "Al", "guest": "Si", "share": 0.3, "nitrogen": 0}, "what": "one periodic stack of amorphous Al₀.₇Si₀.₃O₁.₆₅ and monolayer WS₂, with two interfaces", "formula": "Al36W12H8O88S24Si15", "method": "A stack is periodic, with one perfect trigonal prismatic sheet of 12 formula units between the two faces of a film of the insulator. The film was melted and quenched alone by the learned potential PET-MAD, with every mass set to 25 u, and four hydrogens on each face, which extra anions balance (two H₂O in an oxide). Restraints kept it within 21 Å, the anions apart, and each hydrogen on an anion near its face. That potential, with D3's dispersion, laid the sheet on the film and set the stack's height. Then r²SCAN+rVV10 relaxed its atoms for up to about eight steps at Γ, and r²SCAN at one other k-point lined up the sheet and the film's middle by the potentials at their atoms. The insulator's edges are medians over 6 cells of the glass alone, which PET-MAD quenched and r²SCAN relaxed. They are from PBE0 with 1/ε∞ of exact exchange, in one snapshot of PET-MAD's zero-point and 300 K vibrations. The sheet is cut from the 2H crystal, as r²SCAN+rVV10 relaxes that. Its edges are the free sheet's in HSE06, each moved as spin–orbit coupling moves r²SCAN's. The code is our DFT code, but for the crystal, the spin–orbit shifts and the glass's ε∞, which are VASP's.", "check_against_measurements": {"summary": "This method failed its check, against 20 barriers for holes by photoemission on MoS₂ and WS₂ of one or more layers. A change of insulator was 1.31 eV off (root mean square), where 0.5 was allowed and predicting no change gives 1.28. The values were 1.0 eV off, and the worst, one each of TiO₂ and ZnO, 2.5 eV. Three changes of channel on silica were 0.95 eV off, against 0.57. Six conduction edges by internal photoemission were from 0.4 eV too low to 1.4 eV too high. These figures are from before hydrogen was tethered to the anions in the melt. The channel's gap, which the barrier for electrons subtracts, is unchecked, as are the density, the permittivity and the bonds.", "properties": {}}, "caveats": ["The barriers rest on the dipoles of the film's faces, which the potential and the assumed amount of hydrogen set, and the standard errors leave that out. The potential feels no long-range field, and nothing keeps a film unpolarised. So a stack's barriers are for the film's middle, between faces whose own can differ by 2 eV. An insulator that is grown on a sheet may meet it quite differently, and its screening of the sheet's gap isn't included.", "A stack has a gap if r²SCAN gives it over 0.3 eV at its one k-point. The others are averaged in, and the mean is unsound if they are the majority.", "By our own rule, a cell is partly crystallised if its cations' strongest Bragg peak is over half a perfect crystal's. Glassy ones have 0.15 to 0.4 of it, and some lie between.", "The hybrid's gaps of these glasses can miss those of real films by about 2 eV either way. Silica's is 9.9 eV against a measured 8.9 (Afanas'ev and Stesmans, 2000).", "The quick quench leaves defects in some films, such as molecules of water, or silicon with under four anions."], "against_photoemission": "This very pair wasn't compared. In the check's Al₂O₃ on monolayer WS₂, the barrier for holes is 0.32 eV above one group's measured value. This design may miss by another amount.", "this_stack": {"electron_barrier_ev": 2.516, "hole_barrier_ev": 3.255, "r2scan_gap_at_one_k_point_ev": 2.472}, "mean_of_all_stacks": {"electron_barrier_ev": 1.896, "hole_barrier_ev": 3.88, "percent_with_a_gap": 100.0}, "partly_crystallised": false, "strongest_bragg_peak_of_the_cations": 0.276, "closest_pair_across_without_hydrogen": {"atoms": "S–O", "angstrom": 2.93}, "hydrogens_on_no_anion": 0, "oxygens_with_two_or_more_hydrogens": 0, "silicons_with_under_four_anions": 0, "quench_ps": 14.7, "structure_from_learned_potential": {"lattice_angstrom": [[10.97, 0.0, 0.0], [-5.485, 9.5, 0.0], [0.0, 0.0, 27.656]], "sites_fractional": [["W", 0.1518, 0.6665, 0.058], ["S", 0.8179, 0.3337, 0.0014], ["S", 0.8185, 0.3338, 0.1143], ["W", 0.3184, 0.0, 0.0577], ["S", 0.9853, 0.6667, 0.0018], ["S", 0.9843, 0.6674, 0.1141], ["W", 0.1515, 0.1669, 0.0576], ["S", 0.8174, 0.8325, 0.0006], ["S", 0.8162, 0.8336, 0.1127], ["W", 0.3173, 0.4996, 0.0579], ["S", 0.985, 0.167, 0.0009], ["S", 0.9841, 0.1658, 0.1138], ["W", 0.4844, 0.8339, 0.0576], ["S", 0.1513, 0.5003, 0.0013], ["S", 0.1511, 0.4998, 0.1143], ["W", 0.4842, 0.3328, 0.0582], ["S", 0.1515, 0.9999, 0.0011], ["S", 0.1512, 1.0, 0.1136], ["W", 0.6504, 0.666, 0.0572], ["S", 0.3187, 0.3336, 0.0014], ["S", 0.3171, 0.3331, 0.1144], ["W", 0.8178, 0.0004, 0.0571], ["S", 0.4839, 0.6666, 0.0012], ["S", 0.485, 0.6675, 0.114], ["W", 0.6512, 0.1668, 0.0579], ["S", 0.3179, 0.8332, 0.0013], ["S", 0.3183, 0.8337, 0.1143], ["W", 0.8177, 0.4998, 0.0579], ["S", 0.4852, 0.1671, 0.0014], ["S", 0.4846, 0.1663, 0.1145], ["W", 0.9843, 0.8334, 0.0573], ["S", 0.6506, 0.4989, 0.0018], ["S", 0.6518, 0.5013, 0.1145], ["W", 0.9849, 0.3335, 0.0576], ["S", 0.6512, 0.0008, 0.0014], ["S", 0.6517, 0.9998, 0.114], ["O", 0.2443, 0.4679, 0.3987], ["Si", 0.2144, 0.6812, 0.4853], ["O", 0.7911, 0.821, 0.5793], ["O", 0.79, 0.0685, 0.5824], ["Al", 0.2922, 0.3308, 0.416], ["O", 0.9507, 0.4154, 0.3116], ["Si", 0.2201, 0.1479, 0.7987], ["O", 0.8712, 0.8347, 0.7604], ["O", 0.9381, 0.5992, 0.3523], ["O", 0.2364, 0.5717, 0.593], ["O", 0.9825, 0.0503, 0.5286], ["O", 0.2072, 0.6028, 0.3261], ["O", 0.1731, 0.9886, 0.7828], ["Al", 0.6666, 0.6231, 0.3111], ["Si", 0.6392, 0.2483, 0.4381], ["Al", 0.917, 0.1287, 0.8184], ["O", 0.2971, 0.9407, 0.3643], ["Si", 0.9817, 0.0793, 0.6732], ["Al", 0.539, 0.0408, 0.7128], ["O", 0.5106, 0.7379, 0.4027], ["O", 0.2368, 0.3256, 0.5615], ["O", 0.7259, 0.2198, 0.4783], ["Al", 0.2198, 0.7715, 0.6957], ["O", 0.5441, 0.0412, 0.8244], ["O", 0.8572, 0.7399, 0.2983], ["O", 0.2791, 0.3214, 0.6602], ["O", 0.5002, 0.7733, 0.8149], ["O", 0.6575, 0.4246, 0.3094], ["O", 0.7174, 0.6284, 0.511], ["Al", 0.3197, 0.5212, 0.2932], ["Al", 0.7441, 0.9065, 0.7318], ["Al", 0.7994, 0.415, 0.3398], ["Al", 0.3492, 0.9874, 0.6263], ["Al", 0.8693, 0.7049, 0.2376], ["Al", 0.4693, 0.7264, 0.7531], ["O", 0.936, 0.0458, 0.4326], ["O", 0.9854, 0.5673, 0.6055], ["O", 0.9517, 0.5975, 0.2439], ["O", 0.1818, 0.8057, 0.2919], ["Al", 0.1274, 0.1699, 0.3196], ["O", 0.078, 0.9996, 0.2961], ["Al", 0.0736, 0.3814, 0.4512], ["O", 0.2976, 0.8195, 0.4522], ["O", 0.0798, 0.1409, 0.8244], ["O", 0.0937, 0.5621, 0.6927], ["O", 0.9941, 0.3169, 0.5114], ["Si", 0.5946, 0.8526, 0.3606], ["O", 0.7894, 0.4378, 0.6683], ["Al", 0.0486, 0.9004, 0.7399], ["O", 0.8351, 0.0831, 0.7604], ["O", 0.3624, 0.9608, 0.6918], ["O", 0.6646, 0.3244, 0.8407], ["O", 0.973, 0.8789, 0.3792], ["Si", 0.8835, 0.9938, 0.5755], ["O", 0.7125, 0.2953, 0.3856], ["O", 0.0978, 0.5514, 0.4537], ["O", 0.7116, 0.6127, 0.822], ["Al", 0.8978, 0.9081, 0.3221], ["O", 0.9324, 0.5321, 0.8236], ["Al", 0.8363, 0.314, 0.5255], ["O", 0.975, 0.3001, 0.397], ["Al", 0.3896, 0.6035, 0.4374], ["O", 0.8031, 0.5567, 0.9106], ["O", 0.5767, 0.9045, 0.728], ["O", 0.4763, 0.1326, 0.438], ["Al", 0.1993, 0.5339, 0.7335], ["Si", 0.5642, 0.9162, 0.8443], ["Al", 0.0929, 0.2281, 0.5207], ["O", 0.1703, 0.1636, 0.3825], ["Al", 0.3061, 0.799, 0.3331], ["O", 0.8933, 0.2707, 0.8341], ["O", 0.1767, 0.3502, 0.3103], ["O", 0.3275, 0.6174, 0.4969], ["O", 0.819, 0.9551, 0.6751], ["Al", 0.6887, 0.1228, 0.6143], ["O", 0.164, 0.7139, 0.5359], ["O", 0.6816, 0.6191, 0.2382], ["O", 0.2227, 0.792, 0.6282], ["O", 0.5195, 0.5988, 0.5713], ["O", 0.7296, 0.5503, 0.5975], ["Si", 0.6851, 0.6528, 0.5669], ["O", 0.7515, 0.9808, 0.8488], ["O", 0.3112, 0.5746, 0.2361], ["O", 0.7005, 0.6075, 0.3785], ["O", 0.5702, 0.2041, 0.7462], ["O", 0.8759, 0.3744, 0.7469], ["Al", 0.9357, 0.5573, 0.7116], ["O", 0.9522, 0.8472, 0.2017], ["O", 0.33, 0.1776, 0.3017], ["Al", 0.2266, 0.9862, 0.3115], ["O", 0.1711, 0.9967, 0.4468], ["O", 0.3699, 0.1965, 0.8262], ["O", 0.1724, 0.2904, 0.4646], ["Al", 0.5134, 0.1806, 0.8104], ["O", 0.2635, 0.2636, 0.7549], ["Si", 0.7966, 0.5535, 0.4866], ["O", 0.6888, 0.0083, 0.3821], ["O", 0.7697, 0.3053, 0.5877], ["O", 0.6974, 0.8101, 0.3285], ["O", 0.5129, 0.0286, 0.6069], ["Si", 0.152, 0.6556, 0.5912], ["O", 0.9046, 0.66, 0.4484], ["Si", 0.9603, 0.4132, 0.8022], ["Si", 0.0608, 0.0196, 0.4166], ["O", 0.1165, 0.4559, 0.7867], ["Al", 0.3395, 0.5242, 0.5593], ["Al", 0.3165, 0.9777, 0.4296], ["O", 0.4713, 0.5072, 0.307], ["Si", 0.3521, 0.3726, 0.7123], ["Al", 0.5753, 0.4796, 0.417], ["Al", 0.0471, 0.6137, 0.3009], ["O", 0.3539, 0.5227, 0.7269], ["Al", 0.8687, 0.1126, 0.3887], ["O", 0.0793, 0.0306, 0.6988], ["O", 0.8554, 0.4829, 0.5224], ["Al", 0.7791, 0.5163, 0.8501], ["Al", 0.0893, 0.4169, 0.3505], ["O", 0.9359, 0.0879, 0.3321], ["Al", 0.6498, 0.3783, 0.7163], ["O", 0.5118, 0.4052, 0.7089], ["O", 0.7031, 0.1489, 0.6791], ["Al", 0.2286, 0.2088, 0.6116], ["O", 0.0239, 0.0849, 0.615], ["Al", 0.8545, 0.2165, 0.7172], ["O", 0.4447, 0.4834, 0.4508], ["Al", 0.8866, 0.6941, 0.3897], ["O", 0.778, 0.5579, 0.7398], ["O", 0.4425, 0.3399, 0.3832], ["O", 0.5213, 0.8844, 0.9014], ["Si", 0.8167, 0.4689, 0.6089], ["O", 0.6609, 0.4143, 0.4555], ["Al", 0.4722, 0.3393, 0.3208], ["O", 0.6285, 0.711, 0.744], ["O", 0.9965, 0.2309, 0.6856], ["Si", 0.7421, 0.6709, 0.7681], ["O", 0.2897, 0.0951, 0.6066], ["O", 0.4742, 0.8376, 0.3227], ["O", 0.0522, 0.7521, 0.7161], ["O", 0.3082, 0.7207, 0.7385], ["H", 0.0439, 0.8863, 0.1876], ["H", 0.9219, 0.5119, 0.226], ["H", 0.6127, 0.5556, 0.2156], ["H", 0.3898, 0.634, 0.2159], ["H", 0.7264, 0.2854, 0.8472], ["H", 0.4743, 0.7864, 0.9099], ["H", 0.7629, 0.9147, 0.8685], ["H", 0.8705, 0.5401, 0.9268]]}, "structure_after_r2scan": {"lattice_angstrom": [[10.97, 0.0, 0.0], [-5.485, 9.5, 0.0], [0.0, 0.0, 27.656]], "sites_fractional": [["W", 0.133, 0.6858, 0.0605], ["S", 0.7988, 0.3522, 0.0035], ["S", 0.7992, 0.3531, 0.1172], ["W", 0.2991, 0.0192, 0.0602], ["S", 0.9668, 0.6864, 0.0041], ["S", 0.9653, 0.6854, 0.1166], ["W", 0.1325, 0.1861, 0.0602], ["S", 0.7988, 0.8525, 0.003], ["S", 0.7978, 0.8522, 0.1164], ["W", 0.2985, 0.5188, 0.0605], ["S", 0.9656, 0.1862, 0.0035], ["S", 0.9654, 0.1854, 0.1169], ["W", 0.4659, 0.8532, 0.0603], ["S", 0.1322, 0.5191, 0.0036], ["S", 0.1319, 0.5189, 0.1173], ["W", 0.4653, 0.3525, 0.0603], ["S", 0.1324, 0.0194, 0.0034], ["S", 0.1324, 0.0194, 0.1167], ["W", 0.6321, 0.6857, 0.0599], ["S", 0.299, 0.3528, 0.0035], ["S", 0.2987, 0.3523, 0.1172], ["W", 0.7985, 0.0191, 0.0601], ["S", 0.4648, 0.6856, 0.0036], ["S", 0.4661, 0.686, 0.1169], ["W", 0.6325, 0.1861, 0.0605], ["S", 0.2992, 0.8525, 0.0035], ["S", 0.2993, 0.8529, 0.1172], ["W", 0.7986, 0.5187, 0.06], ["S", 0.4659, 0.1861, 0.0035], ["S", 0.4653, 0.1858, 0.1171], ["W", 0.9653, 0.8529, 0.0603], ["S", 0.6319, 0.5185, 0.0034], ["S", 0.6322, 0.5193, 0.1169], ["W", 0.9655, 0.3526, 0.0604], ["S", 0.6324, 0.0202, 0.0037], ["S", 0.6327, 0.0193, 0.1172], ["O", 0.2478, 0.4613, 0.3987], ["Si", 0.2195, 0.6759, 0.4846], ["O", 0.7959, 0.814, 0.5781], ["O", 0.7948, 0.062, 0.5818], ["Al", 0.2973, 0.3247, 0.4155], ["O", 0.9558, 0.4104, 0.3107], ["Si", 0.2239, 0.1404, 0.7982], ["O", 0.8748, 0.8278, 0.7596], ["O", 0.9418, 0.5938, 0.3509], ["O", 0.2394, 0.5633, 0.5916], ["O", 0.9866, 0.0441, 0.5276], ["O", 0.2122, 0.5976, 0.3255], ["O", 0.1756, 0.9803, 0.7826], ["Al", 0.6702, 0.6172, 0.3106], ["Si", 0.6447, 0.2431, 0.4368], ["Al", 0.9215, 0.1229, 0.8177], ["O", 0.3007, 0.9355, 0.3643], ["Si", 0.9843, 0.0717, 0.6723], ["Al", 0.544, 0.0356, 0.7122], ["O", 0.515, 0.7314, 0.4015], ["O", 0.2418, 0.3189, 0.5608], ["O", 0.7323, 0.2149, 0.477], ["Al", 0.2243, 0.7652, 0.6948], ["O", 0.549, 0.0353, 0.8242], ["O", 0.8613, 0.734, 0.299], ["O", 0.2835, 0.3132, 0.6596], ["O", 0.5033, 0.7675, 0.8143], ["O", 0.6612, 0.4203, 0.309], ["O", 0.723, 0.622, 0.5097], ["Al", 0.3231, 0.5156, 0.2924], ["Al", 0.7488, 0.9002, 0.7312], ["Al", 0.8036, 0.4094, 0.3384], ["Al", 0.3541, 0.9807, 0.6253], ["Al", 0.8723, 0.7045, 0.2377], ["Al", 0.4746, 0.7221, 0.7523], ["O", 0.94, 0.0397, 0.4318], ["O", 0.9903, 0.5628, 0.6047], ["O", 0.956, 0.598, 0.2428], ["O", 0.187, 0.8009, 0.2918], ["Al", 0.1342, 0.1648, 0.3185], ["O", 0.0819, 0.9935, 0.2942], ["Al", 0.0818, 0.3775, 0.4499], ["O", 0.303, 0.8146, 0.4517], ["O", 0.0843, 0.1347, 0.8243], ["O", 0.0986, 0.5562, 0.6918], ["O", 0.0005, 0.3124, 0.5102], ["Si", 0.5992, 0.8479, 0.3599], ["O", 0.7938, 0.432, 0.6674], ["Al", 0.0522, 0.8938, 0.7391], ["O", 0.8404, 0.0775, 0.7595], ["O", 0.3679, 0.9553, 0.6906], ["O", 0.6671, 0.3182, 0.8409], ["O", 0.9793, 0.8748, 0.3782], ["Si", 0.8881, 0.9869, 0.5745], ["O", 0.7173, 0.2894, 0.3841], ["O", 0.103, 0.5465, 0.453], ["O", 0.7133, 0.6042, 0.8208], ["Al", 0.9015, 0.9033, 0.3214], ["O", 0.9351, 0.5267, 0.8231], ["Al", 0.8425, 0.3091, 0.5242], ["O", 0.9804, 0.2948, 0.3964], ["Al", 0.3948, 0.598, 0.4366], ["O", 0.803, 0.5452, 0.9107], ["O", 0.5824, 0.9001, 0.7276], ["O", 0.4815, 0.1278, 0.4372], ["Al", 0.2044, 0.5286, 0.7328], ["Si", 0.5701, 0.9104, 0.8438], ["Al", 0.0972, 0.222, 0.52], ["O", 0.1749, 0.1578, 0.3818], ["Al", 0.3103, 0.7937, 0.333], ["O", 0.8992, 0.2656, 0.8332], ["O", 0.1813, 0.3447, 0.3097], ["O", 0.3316, 0.6108, 0.4962], ["O", 0.8222, 0.9466, 0.6742], ["Al", 0.6941, 0.1178, 0.6134], ["O", 0.1698, 0.7093, 0.5353], ["O", 0.6854, 0.6165, 0.2383], ["O", 0.2289, 0.7854, 0.6273], ["O", 0.5236, 0.5917, 0.5696], ["O", 0.7338, 0.5432, 0.5963], ["Si", 0.6897, 0.6457, 0.5655], ["O", 0.7565, 0.9759, 0.8481], ["O", 0.3112, 0.5681, 0.2357], ["O", 0.7047, 0.6036, 0.3781], ["O", 0.5753, 0.1979, 0.7459], ["O", 0.8809, 0.369, 0.7461], ["Al", 0.9406, 0.5516, 0.7107], ["O", 0.9502, 0.8522, 0.2034], ["O", 0.3315, 0.1722, 0.3016], ["Al", 0.23, 0.9803, 0.3116], ["O", 0.1756, 0.9918, 0.4467], ["O", 0.3736, 0.1887, 0.8259], ["O", 0.1778, 0.2834, 0.4641], ["Al", 0.5183, 0.1743, 0.81], ["O", 0.2668, 0.2555, 0.7543], ["Si", 0.8028, 0.5479, 0.4851], ["O", 0.6941, 0.0031, 0.3816], ["O", 0.7765, 0.3, 0.5866], ["O", 0.7017, 0.8057, 0.3277], ["O", 0.5183, 0.0251, 0.6053], ["Si", 0.1568, 0.6492, 0.5903], ["O", 0.9104, 0.6548, 0.4469], ["Si", 0.9644, 0.4086, 0.8016], ["Si", 0.0656, 0.0146, 0.4161], ["O", 0.1221, 0.4552, 0.7865], ["Al", 0.3435, 0.5167, 0.558], ["Al", 0.321, 0.9731, 0.4293], ["O", 0.4749, 0.5023, 0.3064], ["Si", 0.3558, 0.3648, 0.7117], ["Al", 0.5802, 0.475, 0.4163], ["Al", 0.0511, 0.608, 0.2997], ["O", 0.3572, 0.5145, 0.7263], ["Al", 0.8738, 0.1078, 0.388], ["O", 0.0823, 0.0249, 0.6986], ["O", 0.8619, 0.4776, 0.5209], ["Al", 0.7813, 0.5093, 0.8499], ["Al", 0.0928, 0.4106, 0.3496], ["O", 0.9421, 0.083, 0.3316], ["Al", 0.6548, 0.3722, 0.7159], ["O", 0.5158, 0.3975, 0.7089], ["O", 0.7075, 0.1431, 0.6782], ["Al", 0.2324, 0.2015, 0.6108], ["O", 0.028, 0.0766, 0.6142], ["Al", 0.859, 0.2112, 0.7165], ["O", 0.4495, 0.4777, 0.4503], ["Al", 0.8914, 0.6895, 0.3882], ["O", 0.7823, 0.5518, 0.7387], ["O", 0.4472, 0.3359, 0.3823], ["O", 0.5306, 0.8772, 0.9011], ["Si", 0.8216, 0.4628, 0.608], ["O", 0.6665, 0.4088, 0.4541], ["Al", 0.4759, 0.3343, 0.3199], ["O", 0.6322, 0.7047, 0.7431], ["O", 0.9988, 0.2236, 0.684], ["Si", 0.7454, 0.6639, 0.7671], ["O", 0.2925, 0.0869, 0.6054], ["O", 0.4788, 0.8344, 0.3223], ["O", 0.0568, 0.7463, 0.7151], ["O", 0.3138, 0.7152, 0.7372], ["H", 0.0409, 0.9273, 0.213], ["H", 0.9627, 0.5452, 0.2161], ["H", 0.6165, 0.552, 0.2159], ["H", 0.3875, 0.6237, 0.2141], ["H", 0.7283, 0.2794, 0.8484], ["H", 0.4627, 0.7804, 0.9077], ["H", 0.7688, 0.9161, 0.8709], ["H", 0.8986, 0.5896, 0.9218]]}, "definitions": "The barrier for holes is the channel's valence edge less the insulator's, and that for electrons is the insulator's conduction edge less the channel's. By our own rule, the glass's valence edge passes over one filled level for every 20 anions, which in oxides usually puts it 0.2 to 0.7 eV under the highest, and with nitrogen can put it further. Its conduction edge passes over up to as many empty levels that are spread over fewer than ten atoms.", "run_times": ["r²SCAN and HSE06 on the channel in our DFT code, 2 runs (3 to 12 atoms): 22 to 28 s each on 16 vCPUs (AMD EPYC, Intel Xeon).", "melt, quench and vibrations of the glass with PET-MAD, 6 runs (122 atoms): 1,939 to 2,261 s each on 4 vCPUs (AMD EPYC, Intel Xeon).", "r²SCAN relaxation of the glass in our DFT code, 6 runs (122 atoms): 97 to 336 s each on 16 vCPUs (AMD EPYC, Intel Xeon).", "levels of the glass in our DFT code, once with HSE06 and twice with dielectric-dependent PBE0, 6 runs (122 atoms): 254 to 381 s each on 16 vCPUs (Intel Xeon).", "melt and quench of the film with PET-MAD, 16 runs (147 atoms): 2,359 to 2,968 s each on 4 vCPUs (AMD EPYC).", "relaxation of the sheet on the film with PET-MAD and D3, 16 runs (183 atoms): 228 to 1,044 s each on 4 vCPUs (AMD EPYC, Intel Xeon).", "r²SCAN+rVV10 relaxation of the stack in our DFT code, 16 runs (183 atoms): 60 to 140 s each on 16 vCPUs (AMD EPYC, Intel Xeon)."]}